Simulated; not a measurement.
{"formula": "Mg4SnSe6", "space_group": "Cc", "property": "point defect", "of": {"defect": "Li on Mg's site", "site": ["Mg", "4a", 0, 0.1007, 0]}, "method": {"name": "r²SCAN+rVV10 supercell at one k-point, searched from several starting structures in PBEsol, corrected for its size, and set against HSE06's band edges", "program": "VASP 6.6.1, with our DFT code for the band edges and the permittivity, and pydefect 0.10.1 for the correction", "known_error": "Twenty-four acceptors' levels were 0.26 eV from measured ones on average, and mostly too deep; formation energies were 0.5 eV off for Schottky and Frenkel pairs, nearly all in halides, and a like calculation of neutral oxygen vacancies was 0.8 eV off."}, "notes": ["Charges from +1 to −1 were calculated, in a supercell of 66 atoms whose images lie 12.8 Å apart. There, at one mean-value k-point, away from Γ, VASP relaxed twelve defect structures with PBEsol, and then, with r²SCAN+rVV10, the best at each charge that the defect held. A relaxation stops, often at its first step in the second functional, once it is predicted to gain under 4 meV more in the first or 8 meV in the second, and that gain is counted. One that runs out of steps may have up to 50 meV left. The size correction (after Kumagai and Oba) uses a static permittivity of 9.3 to 11.1 by axis. Of three sites it is on the one that is lowest at a charge of −1, by 0.01 and 0.12 eV in PBEsol. Its other charges were started only there, and on another site its levels may differ. Of the four sites that Mg has, only three were calculated.", "Only the nearest neighbours are listed, so longer bonds may be left out.", "The remaining notes are on the crystal's structure and ground state.", "The gap in r²SCAN+rVV10 is typically 20 to 30% too narrow, by our tests."], "caution": "Some of these results are doubtful; see the notes after them.", "structure": {"cell": {"a": 12.886, "b": 7.339, "c": 13.01, "beta": 108.16}, "sites": [["Mg", "4a", 0, 0.1007, 0], ["Mg", "4a", 0.1253, 0.1031, 0.7897], ["Mg", "4a", 0.152, 0.3814, 0.4848], ["Mg", "4a", 0.3499, 0.1494, 0.1223], ["Sn", "4a", 0.4153, 0.2772, 0.7435], ["Se", "4a", 0.0331, 0.2228, 0.5891], ["Se", "4a", 0.1172, 0.2661, 0.2883], ["Se", "4a", 0.1707, 0.266, 0.9825], ["Se", "4a", 0.3288, 0.0164, 0.8035], ["Se", "4a", 0.345, 0.2156, 0.5418], ["Se", "4a", 0.3928, 0.4018, 0.2919]], "relaxed_in": "r²SCAN+rVV10", "starting_structure": "a calculated one from the Alexandria database"}, "values": {"stable_charges": null, "transition_levels": null, "formation_energy_with_fermi_level_at_valence_band_top_eV": null, "formation_energy_with_fermi_level_in_mid_gap_eV": null}, "ground_state": {"method": "r²SCAN+rVV10", "program": "our DFT code", "energy_above_hull_meV_per_atom": 100, "magnetic_order": "none"}, "notes_on_the_results": {"notes": ["The band edges are HSE06's, by our DFT code, 2.7 eV apart. Aligned by the mean electrostatic potential, HSE06's valence-band top lies 0.32 eV below r²SCAN+rVV10's, and its conduction-band bottom 0.15 eV above r²SCAN+rVV10's, whose gap is 2.22 eV with the supercell's settings. These values leave out spin–orbit coupling, which narrows the ground state's gap by 0.07 eV. Unless it is said below, a deep level stays put while those edges move, so its depth changes by that edge's shift.", "The defect's levels aren't settled, since at a charge of +1 the whole cell rearranged. Started from the same rearrangement, the perfect supercell gains nothing that matters in PBEsol, so the rearrangement is the defect's own, and reaches too far for this cell.", "The study goes on without counting those runs of the defect, so none of the numbers below is settled. That leaves no calculated state at a charge of +1, though one there may be stable. It may lie far lower, so any formation energy below may be far too high, and any charge beyond those that were calculated is a guess. As the Fermi level rises through the gap, the defect's charge goes from 0 to −1. (0/−1) lies 0.69 eV above the valence-band top and 1.99 eV below the conduction-band bottom: its hole traps itself on a pair of Se that were 3.81 Å apart. That comes from the closed shell's own orbital, counted from the band edge, which avoids the self-interaction that spreads such a carrier. This level moves with that edge, so HSE06's shift is no part of its depth. A missing state could only deepen the acceptor level.", "At a charge of −1, it has 4 Se at 2.57 to 2.64 Å, where Mg had 4 Se at 2.58 to 2.63 Å. At a charge of 0 the defect has the trapped hole. It is shared by two Se, which close from 3.81 to 3.31 Å and hold 46% and 34% of its orbital.", "Formation energy, not settled: 0.07 eV with the Fermi level in mid-gap (0.72 eV at the valence-band top and −1.27 eV at the conduction-band bottom), under the conditions of growth that favour the defect most, with chemical potentials, counted from the elements at 0 K, of −2.19 eV for Li and −2.88 eV for Mg, in equilibrium with solid MgSe from the Materials Project, solid SnSe₂ from the Materials Project, solid MgSe₂ from the Materials Project and solid Li₂MgSnSe₄ from our own calculations. Where the energy is below zero, the defect would form until it had moved the Fermi level. These energies put the crystal 100 meV per atom above its competing phases of other formulas, so it is taken as level with them, which narrows the chemical potentials' range or fixes them.", "At a charge of 0 the defect can capture an electron from the conduction-band bottom, which frees 1.99 eV. Its luminescence isn't settled, since its levels aren't, so these numbers are only for information. The atoms then move, by 5.6 amu^½ Å in mass-weighted distance, and give 0.77 eV to phonons, so the emission peaks at 1.22 eV. Of that relaxation, 0.13 eV is the correction for the cell's size, mostly for the ions' polarisation beyond it. The motion and its forces are only those within the cell. By the forces that set off that motion, the phonons' mean energy is 21 meV, and so the Huang–Rhys factor is 36. That makes the band 0.30 eV wide at half its height in the cold, and 0.48 eV at 300 K. The two states' parabolas cross 0.49 eV up, which is the classical barrier to capture without light. Any error in HSE06's gap passes into these energies.", "These further numbers aren't settled. A state at a charge of +1 isn't counted, since the whole cell rearranged. If it is counted, then by r²SCAN+rVV10's own states, at +1, 0 and −1, without the trapped one, (+1/−1) lies 0.70 eV above the valence-band top."]}, "run_times": {"this_property": ["Our DFT code, r²SCAN single point (22 atoms, 18 k-points): 14 s on 4 vCPUs (AMD EPYC).", "Our DFT code, r²SCAN single point (22 atoms, 64 k-points): 22 s on 16 vCPUs (Intel Xeon).", "Our DFT code, r²SCAN single point with band energies, 4 runs (22 atoms): from 17 s (32 k-points, bands at 4 k-points) to 44 s (18 k-points, bands at 61 k-points) on 16 vCPUs (Intel Xeon), summing to 1.9 min.", "Our DFT code, HSE06 single point with band energies (22 atoms, 18 k-points, bands at 1 k-point): 2.5 min on 32 vCPUs (Intel Xeon).", "Our DFT code, r²SCAN DFPT Γ-point phonons, permittivity and Born charges with their ground state (22 atoms, 30 k-points, further k-points of its own for the field's response): 5.4 min on 16 vCPUs (Intel Xeon).", "pydefect, finite-size charge corrections, 19 runs: 2 to 5 s each on 4 vCPUs (Intel Xeon), summing to 50 s.", "Its runs, timed or not, include those on the perfect crystal, and any on an element, but not those behind its hull of competing phases."]}}